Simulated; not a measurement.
{"formula": "La2Rh3GeSi4", "space_group": "P-4m2", "property": "plasma frequency and Fermi velocity", "method": {"name": "r²SCAN", "program": "The DFT code and BoltzTraP2 26.3.1", "known_error": "In our tests on 28 metals, its plasma frequencies missed the measured ones by 13% in the median and were mostly too high, most of all in the magnets Fe and FeSn, at 1.7 and 2.6 times the measured."}, "notes": ["BoltzTraP2 interpolated the bands from 720 irreducible k-points. The sums over the Fermi surface are at 300 K, without spin–orbit coupling. The plasma frequency is Drude's, unscreened. All electrons are taken to have one mean free path λ, which isn't calculated. Correlations that make electrons heavier are left out."], "values": {"plasma_frequency_eV": 4.05, "rms_fermi_velocity_1e5_m_per_s": 5.02, "resistivity_times_mean_free_path_1e-16_ohm_m2": 16.1, "lowest_plasma_frequency_eV": 1.79, "highest_plasma_frequency_eV": 4.8, "resistivity_times_mean_free_path_along_best_axis_1e-16_ohm_m2": 11.8, "resistivity_times_mean_free_path_along_worst_axis_1e-16_ohm_m2": 61.1}, "structure": {"cell": {"a": 4.266, "c": 9.867}, "sites": [["La", "2g", 0, 0.5, 0.2553], ["Rh", "1a", 0, 0, 0], ["Rh", "2g", 0, 0.5, 0.6193], ["Ge", "1b", 0.5, 0.5, 0], ["Si", "1c", 0.5, 0.5, 0.5], ["Si", "1d", 0, 0, 0.5], ["Si", "2g", 0, 0.5, 0.8611]], "relaxed_in": "r²SCAN", "starting_structure": "a calculated one from the Alexandria database"}, "ground_state": {"method": "r²SCAN", "program": "dft", "energy_above_hull_meV_per_atom": 87, "magnetic_order": "none"}, "notes_on_the_results": {"notes": ["The plasma frequency is 4.80 eV in the ab plane and 1.79 along c, with a root mean square of 4.05. On their own k-mesh, these sums have 0.45 states per eV and atom at the Fermi level.", "The resistivity times λ is 11.8 × 10⁻¹⁶ Ω m² in the ab plane and 61.1 along c, with a harmonic mean of 16.1."]}, "run_times": {"this_property": ["r²SCAN single point with band energies (10 atoms, 256 k-points, bands at 50 k-points): 18 s on 4 vCPUs (AMD EPYC).", "r²SCAN single point with band energies, 6 runs (10 atoms, 256 k-points): from 9 s (bands at 126 k-points) to 28 s (bands at 720 k-points) on 16 vCPUs (AMD EPYC), summing to 1.8 min.", "BoltzTraP2, band interpolation and Boltzmann transport, 4 runs (10 atoms, 6 bands): from 3 s (126 irreducible k-points) to 6 s (720 irreducible k-points) on 4 vCPUs, summing to 18 s.", "Together these used 31 vCPU-minutes."]}}